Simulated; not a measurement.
{"formula": "YTi5", "space_group": "P-62m", "property": "plasma frequency and Fermi velocity", "method": {"name": "r²SCAN", "program": "The DFT code and BoltzTraP2 26.3.1", "known_error": "In our tests on 28 metals, its plasma frequencies missed the measured ones by 13% in the median and were mostly too high, most of all in the magnets Fe and FeSn, at 1.7 and 2.6 times the measured."}, "notes": ["BoltzTraP2 interpolated the bands from 482 irreducible k-points. The sums over the Fermi surface are at 300 K, without spin–orbit coupling, averaged over magnetic domains. The plasma frequency is Drude's, unscreened. All electrons are taken to have one mean free path λ, which isn't calculated. Correlations that make electrons heavier are left out.", "These are the figures of the magnetic order that is given, and can change much with that order.", "The remaining notes are on the crystal's structure and ground state.", "r²SCAN can give a metal moments that are too large, or that the real one lacks, and can choose the wrong order."], "caution": "The crystal's structure or ground state is in some doubt; see the notes after the results.", "structure": {"cell": {"a": 5.361, "c": 4.746}, "sites": [["Y", "1a", 0, 0, 0], ["Ti", "2c", "1/3", "2/3", 0], ["Ti", "3g", 0.3778, 0, 0.5]], "relaxed_in": "r²SCAN", "starting_structure": "a calculated one from the Open Quantum Materials Database"}, "values": {"plasma_frequency_eV": 2.09, "rms_fermi_velocity_1e5_m_per_s": 1.93, "resistivity_times_mean_free_path_1e-16_ohm_m2": 22.8, "lowest_plasma_frequency_eV": 2.06, "highest_plasma_frequency_eV": 2.13, "resistivity_times_mean_free_path_along_best_axis_1e-16_ohm_m2": 20.4, "resistivity_times_mean_free_path_along_worst_axis_1e-16_ohm_m2": 24.2}, "ground_state": {"method": "r²SCAN", "program": "dft", "energy_above_hull_meV_per_atom": 146, "magnetic_order": "antiferromagnetic"}, "notes_on_the_results": {"notes": ["The plasma frequency is 2.06 eV in the ab plane and 2.13 along c, with a root mean square of 2.09. On their own k-mesh, these sums have 0.88 states per eV and atom at the Fermi level.", "The resistivity times λ is 24.2 × 10⁻¹⁶ Ω m² in the ab plane and 20.4 along c, with a harmonic mean of 22.8.", "The remaining notes are on the crystal's structure and ground state.", "In its magnetic order, a distortion strains the crystal by up to 0.3% and shifts atoms by up to 0.02 Å, which is averaged out in the structure that is given."]}, "run_times": {"this_property": ["r²SCAN single point with band energies, 3 runs (6 atoms, 768 k-points, spin-polarised): from 42 s (bands at 185 k-points) to 46 s (bands at 320 k-points) on 16 vCPUs (AMD EPYC), summing to 2.2 min.", "BoltzTraP2, band interpolation and Boltzmann transport, 2 runs (6 atoms, 14 bands): 5 s (185 irreducible k-points) and 5 s (482 irreducible k-points) on 4 vCPUs (AMD EPYC).", "Together these used 36 vCPU-minutes."]}}